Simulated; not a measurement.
{"formula": "Al8SbAs7", "space_group": "F-43m", "property": "a dopant's or impurity's charge states, levels and formation energy", "of": {"defect": "Br on Sb's site"}, "series": ["Guests on Sb's site in Al8SbAs7 (F-43m)", "Br on Sb's site in different crystals"], "results": {"r²SCAN": {"method": {"name": "r²SCAN supercell at one k-point, searched from several starting structures in PBEsol, corrected for its size, and set against HSE06's band edges, with the energies of the states that are stable or nearly so from a larger supercell of 128 atoms at four k-points", "program": "VASP 6.6.1 for the supercells and the alignment of the band edges, and our DFT code for the host's permittivities, gap in HSE06 and competing phases, with our own scripts for the search, the relaxations and the size correction", "known_error": "As it's run here, against 16 measured levels of s and p elements on a site (12 in Si or Ge), this method was 0.09 eV off on average, or 7% of the gap (34% at worst), where guessing mid-gap is 31% off. That passed our mark. It gave no value for 2 more. The tests of the method as it's run here weren't blind: the calculation, and our rules for which values count, were refined after results on those cases had been seen, though nothing was fitted to them. Formation energies were checked only for 8 interstitial 3d metals in Si, and were 0.43 eV (16%) from measured ones on average, and mostly too low.", "formation_energies": "They are VASP's, all shifted by under 0.01 eV, which is our DFT code's difference from it on single points at a charge of +2, each with its own elements. That is because VASP's PAW files here are lighter."}, "values": {"host_band_gap_in_HSE06_eV": 1.65, "stable_charges": [2, 0], "further_charges_may_be_stable": true, "transition_levels": [{"charges": "+2/0", "above_valence_band_eV": 1.36, "below_conduction_band_eV": 0.29}], "formation_energy_with_fermi_level_at_valence_band_top_eV": {"+2": -0.28, "+1": 1.15, "0": 2.45}, "formation_energy_with_fermi_level_in_mid_gap_eV": 1.37, "growth_for_these_energies": {"favours_the_defect": "most", "chemical_potentials_from_elements_at_0_K_eV": {"Br": -1.67, "Sb": -0.54}, "in_equilibrium_with": ["the phases into which the crystal would decompose, in its place", "elemental Al", "solid AlSb from the Materials Project", "solid AlBr₃ from the Materials Project"]}}, "bader_charges": {"method": "Bader's partition of r²SCAN's density in our DFT code, on VASP's structures and spins, in units of e. They are usually much smaller than formal charges.", "by_the_cell's_charge": {"+2": {"guest": -0.91, "atom_that_it_replaces": -1.97, "nearest_neighbours": [{"element": "Al", "count": 4, "mean_charge": 2.07, "in_the_perfect_crystal": 2.07}]}, "0": {"guest": -0.89, "atom_that_it_replaces": -1.97, "nearest_neighbours": [{"element": "Al", "count": 3, "mean_charge": 2.08, "in_the_perfect_crystal": 2.07}]}}}, "second_code": {"method": "Our DFT code repeated the stable states in r²SCAN as single points on VASP's structures and spins, with its own PAW files and its own energies of the elements. It then searched each for a lower electronic state, with the spin free and the atoms held. The structures, the band edges, any change in a larger supercell and any hydrogen-like estimate are taken from the first calculation, so those aren't checked.", "levels_above_valence_band": {"(+2/0)": {"VASP_eV": 1.36, "dft_eV": 1.38, "difference_as_percent_of_the_gap": 0.8}}, "formation_energy_from_the_elements_in_mid_gap": {"VASP_eV": 0.24, "dft_eV": 0.24, "difference_as_percent": 1.2}, "search_by_charge": {"+2": "It found no state more than 0.05 eV lower.", "0": "It found no state more than 0.05 eV lower."}}}, "HSE06": {"method": {"name": "HSE06 supercell at one k-point, with the atoms relaxed from where r²SCAN left them after a search in PBEsol, and corrected for its size, with r²SCAN's changes of energy in a larger supercell of 128 atoms at four k-points", "program": "Our DFT code, after the semilocal runs in VASP 6.6.1, with our own scripts for the search, the relaxations and the size correction", "known_error": "As it's run here, against 18 measured levels of s and p elements on a site (13 in Si or Ge), this method was 0.08 eV off on average, or 9% of the gap (36% at worst), and mostly too high, where guessing mid-gap is 32% off. That passed our mark. The tests of the method as it's run here weren't blind: the calculation, and our rules for which values count, were refined after results on those cases had been seen, though nothing was fitted to them."}, "values": {"host_band_gap_eV": 1.66, "stable_charges": [2, 0], "further_charges_may_be_stable": true, "transition_levels": [{"charges": "+2/0", "above_valence_band_eV": 1.37, "below_conduction_band_eV": 0.3}]}}, "DD-RSH-CAM": {"method": {"name": "DD-RSH-CAM supercell at one k-point, with the atoms relaxed from where r²SCAN left them after a search in PBEsol, and corrected for its size, with r²SCAN's changes of energy in a larger supercell of 128 atoms at four k-points", "program": "Our DFT code, after the semilocal runs in VASP 6.6.1, with our own scripts for the search, the relaxations and the size correction", "known_error": "As it's run here, against 16 measured levels of s and p elements on a site (13 in Si or Ge), this method was 0.10 eV off on average, or 10% of the gap (42% at worst), and mostly too high, where guessing mid-gap is 31% off. That passed our mark. It gave no value for 2 more. The tests of the method as it's run here weren't blind: the calculation, and our rules for which values count, were refined after results on those cases had been seen, though nothing was fitted to them."}, "values": {"host_band_gap_eV": 1.78, "stable_charges": [2, 1, 0], "further_charges_may_be_stable": true, "transition_levels": [{"charges": "+2/+1", "above_valence_band_eV": 1.4, "below_conduction_band_eV": 0.39, "doubt": "One of its states may have a widely spread carrier, so it is less sure"}, {"charges": "+1/0", "above_valence_band_eV": 1.44, "below_conduction_band_eV": 0.35, "doubt": "One of its states may have a widely spread carrier, so it is less sure"}]}}}, "formation_energy_from_the_elements_in_mid_gap": {"about": "The guest comes from its element at 0 K, and any atom that it replaces returns to its own, so no compound limits their chemical potentials. The Fermi level is in the middle of HSE06's gap, and each method has its own lowest charge there. The elements have r²SCAN's structures and magnetic orders in each method, but for weak moments and moves worth under 0.05 eV, and any change that r²SCAN found in a larger supercell is added in each. Unless it's noted otherwise, the r²SCAN and rev-vdW-DF2 values are VASP's, shifted by our DFT code's difference from it on single points in r²SCAN. The HSE06 value comes from the same code and supercells as its levels, with no dispersion forces. The rev-vdW-DF2 value comes from single points in VASP on r²SCAN's structures and spins, at each charge within 0.5 eV of the lowest in r²SCAN. HSE06's and rev-vdW-DF2's formation energies haven't been checked against measurements.", "r²SCAN": {"program": "VASP, shifted towards our DFT code", "charge": 2, "energy_eV": 0.24}, "HSE06": {"program": "our DFT code", "charge": 2, "by_charge_with_fermi_level_at_valence_band_top_eV": {"+2": -1.33, "0": 1.4}}, "rev-vdW-DF2": {"program": "VASP, shifted towards our DFT code", "charge": 2, "energy_eV": 0.1}}, "explaining_quantities": {"about": "These are for the first supercell, and the charges that came out stable, except those whose energy is only an estimate. Each functional relaxes from the last one's structure, and stops once it's predicted to gain under 8 meV more (16 in r²SCAN, after its first step), so distances may be a few hundredths of an Å off its own minimum, or still the last one's. One k-point can split bonds that should be equal, by as much as 6% for a soft centre in a narrow gap, and so a splitting of that size doesn't show a real distortion. A guest's move off its site may be false too. Orbitals are Kohn–Sham ones at the supercell's one k-point, which misses the band edges, and count from that functional's own valence-band top with no correction for the cell's charge, so they aren't transition levels. The nearest atoms needn't all be bonded.", "host_band_edges_on_r²SCAN's_structure_with_the_mean_potentials_aligned": {"r²SCAN": {"valence_band_top_eV": 0.0, "conduction_band_bottom_eV": 1.37}, "HSE06": {"valence_band_top_eV": -0.25, "conduction_band_bottom_eV": 1.4}}, "host_static_permittivity_in_r²SCAN_principal_values": [10.5, 10.5, 10.5], "r²SCAN": {"moments_and_shares": "within VASP's atomic spheres", "nearest_atoms_of_the_replaced_atom_Å": {"Al": [2.59, 2.59, 2.59, 2.59]}, "by_charge": {"+2": {"no_atom_moved_in_this_functional": true, "nearest_atoms_Å": {"Al": [2.69, 2.74, 2.74, 2.75]}, "guest_off_its_site_Å": 0.03, "largest_move_of_a_host_atom_Å": 0.14, "the_cell's_moment_μB": 0, "highest_filled_orbital": {"eV": -0.27, "percent_on_the_guest": 0}, "lowest_empty_orbital": {"eV": 1.56, "percent_on_the_guest": 5}}, "0": {"nearest_atoms_Å": {"Al": [2.62, 2.66, 2.66, 3.75]}, "guest_off_its_site_Å": 0.11, "largest_move_of_a_host_atom_Å": 1.05, "the_cell's_moment_μB": 0, "highest_filled_orbital": {"eV": 0.87, "percent_on_the_guest": 0}, "lowest_empty_orbital": {"eV": 2.01, "percent_on_the_guest": 4}}}}, "HSE06": {"moments_and_shares": "Hirshfeld's and Voronoi's, in our DFT code", "nearest_atoms_of_the_replaced_atom_Å": {"Al": [2.58, 2.58, 2.58, 2.58]}, "by_charge": {"+2": {"nearest_atoms_Å": {"Al": [2.7, 2.75, 2.75, 2.76]}, "guest_off_its_site_Å": 0.03, "largest_move_of_a_host_atom_Å": 0.17, "the_cell's_moment_μB": 0, "highest_filled_orbital": {"eV": -0.3, "percent_on_the_guest": 0}, "lowest_empty_orbital": {"eV": 1.86, "percent_on_the_guest": 2}}, "0": {"nearest_atoms_Å": {"Al": [2.62, 2.66, 2.66, 3.77]}, "guest_off_its_site_Å": 0.13, "largest_move_of_a_host_atom_Å": 1.06, "the_cell's_moment_μB": 0, "highest_filled_orbital": {"eV": 0.96, "percent_on_the_guest": 0}, "lowest_empty_orbital": {"eV": 2.3, "percent_on_the_guest": 2}}}}, "DD-RSH-CAM": {"moments_and_shares": "Hirshfeld's and Voronoi's, in our DFT code", "nearest_atoms_of_the_replaced_atom_Å": {"Al": [2.58, 2.58, 2.58, 2.58]}, "by_charge": {"+2": {"nearest_atoms_Å": {"Al": [2.69, 2.74, 2.74, 2.75]}, "guest_off_its_site_Å": 0.03, "largest_move_of_a_host_atom_Å": 0.16, "the_cell's_moment_μB": 0, "highest_filled_orbital": {"eV": -0.31, "percent_on_the_guest": 0}, "lowest_empty_orbital": {"eV": 1.99, "percent_on_the_guest": 2}}, "+1": {"no_atom_moved_in_this_functional": true, "nearest_atoms_Å": {"Al": [2.7, 2.77, 2.77, 2.78]}, "guest_off_its_site_Å": 0.03, "largest_move_of_a_host_atom_Å": 0.19, "the_cell's_moment_μB": 1, "moment_on_the_guest_μB": 0.02, "highest_filled_orbital": {"eV": 1.51, "percent_on_the_guest": 2}, "lowest_empty_orbital": {"eV": 2.07, "percent_on_the_guest": 2}}, "0": {"nearest_atoms_Å": {"Al": [2.62, 2.65, 2.65, 3.75]}, "guest_off_its_site_Å": 0.12, "largest_move_of_a_host_atom_Å": 1.05, "the_cell's_moment_μB": 0, "highest_filled_orbital": {"eV": 0.95, "percent_on_the_guest": 0}, "lowest_empty_orbital": {"eV": 2.42, "percent_on_the_guest": 2}}}}}, "structure": {"host": {"relaxed_in": "r²SCAN", "relaxed_by": "our DFT code", "cell": {"a": 11.485}, "sites": [["Al", "16e", 0.13, 0.13, 0.13], ["Al", "16e", 0.6246, 0.6246, 0.6246], ["Sb", "4a", 0, 0, 0], ["As", "4b", 0.5, 0.5, 0.5], ["As", "24g", 0.5005, 0.25, 0.25]], "starting_structure": "an ordered model of a disordered alloy, made by putting other elements into a structure from the Materials Project or the Crystallography Open Database and relaxing it with the learned potential PET-OMat"}, "defect_in_r²SCAN": {"supercell_vectors_Å": [[0.0, 11.485, 0.0], [-11.485, 0.0, 0.0], [0.0, 0.0, 11.485]], "the_16_nearest_atoms_from_the_guest_by_charge_Å": {"+2": [["Al", -1.55, -1.55, 1.56], ["Al", -1.55, 1.6, -1.59], ["Al", 1.6, -1.55, -1.59], ["Al", 1.6, 1.6, 1.56], ["As", -2.84, -2.84, -0.05], ["As", 0.05, -2.84, 2.85], ["As", -2.84, 0.05, 2.85], ["As", -2.84, -0.01, -2.87], ["As", -0.01, -2.84, -2.87], ["As", 2.87, -2.83, 0.02], ["As", -2.83, 2.87, 0.02], ["As", 2.87, -0.01, 2.84], ["As", -0.01, 2.87, 2.84], ["As", 0.06, 2.88, -2.88], ["As", 2.88, 0.07, -2.88], ["As", 2.89, 2.89, -0.06]], "0": [["Al", -1.48, -1.48, 1.57], ["Al", 1.61, -1.48, -1.52], ["Al", -1.48, 1.61, -1.51], ["Al", 2.17, 2.18, 2.15], ["As", 0.04, -2.79, -2.82], ["As", -2.79, 0.04, -2.82], ["As", -2.81, -2.81, 0.03], ["As", 0.08, -2.77, 2.9], ["As", -2.78, 0.08, 2.9], ["As", 2.92, -2.78, 0.05], ["As", -2.78, 2.93, 0.05], ["As", 0.09, 2.93, -2.82], ["As", 2.93, 0.09, -2.82], ["As", 2.89, 2.9, -0.07], ["As", 2.94, -0.02, 2.89], ["As", -0.02, 2.94, 2.89]]}}}, "notes": {"on all the methods": ["Charges from +2 to 0 were calculated, in a supercell of 64 atoms whose images lie 11.5 Å apart. There, at one mean-value k-point, away from Γ, VASP relaxed 33 defect structures with PBEsol, and then, with r²SCAN, the best at each charge that the defect held. A relaxation stops, often at its first step in the second functional, once it is predicted to gain under 4 meV more in the first or 8 meV in the second (16 after its first step), and that gain is counted. One that runs out of steps may have up to 50 meV left. The size correction (after Kumagai and Oba) uses a static permittivity of 10.5. Of the structures in PBEsol, 20 began from random distortions, at charges of +2, +1 and 0. Where PBEsol left other forms near the best there, the lowest few were relaxed in r²SCAN too. Last, two in PBEsol began from the best structure of a nearby charge. That stage found no clearly lower state that is counted. Since the first supercell's size can decide between close structures, one more of them, at a charge of +1, was relaxed in r²SCAN in a larger one too. No clearly lower state came of that.", "No run was made at a negative charge, since the search stops where PBEsol shows no level of the defect's own for more electrons, so such a state isn't ruled out.", "Only the nearest neighbours are listed, so longer bonds may be left out.", "Every value leaves out spin–orbit coupling, which in r²SCAN narrows the host's gap by 0.13 eV (9%).", "The host was relaxed with its symmetry kept. On a coarser k-mesh that both codes took, VASP's gap with the supercell's PAW files differs from our DFT code's in HSE06 by +0.020 eV (+1.2%), and in DD-RSH-CAM by +0.085 eV (+4.8%). The conduction-band bottom is set by our DFT code's gap, so depths below it from VASP's cells would change by as much against VASP's own.", "DD-RSH-CAM's share of exact exchange comes from the electronic permittivity in r²SCAN, and wasn't made self-consistent. Fitted to the screening in the random-phase approximation on r²SCAN's bands, its inverse range is 1.18 Å⁻¹.", "The search can still miss a lower structure. In 91 settled defects of a random sample, twelve further random starting structures at each charge that they held lowered the least energy at some Fermi level by over 0.1 eV in 11, in r²SCAN's first supercell. The median of those falls was 0.4 eV (17% of the gap), and the largest 1.9 eV. Counting unstable charges too, 27 of 424 states fell by over 0.1 eV. This record's values include no such further random structures.", "To scale any error here, 0.1 eV is 6% of this crystal's gap in HSE06. The tests and other runs of ours that the methods' notes cite mostly used earlier builds of the programs."], "on r²SCAN": ["Aligned by the mean electrostatic potential, HSE06's valence-band top lies 0.25 eV below r²SCAN's, and its conduction-band bottom 0.03 eV above r²SCAN's, whose gap is 1.37 eV with the supercell's settings. Unless it is said below, a deep level stays put while those edges move, so its depth changes by that edge's shift.", "With r²SCAN, VASP also relaxed the states that are stable or nearly so in a larger supercell, of 128 atoms whose images lie 16.2 Å apart, and corrected them likewise. That changed their energies by +0.08 eV at +2, +0.08 eV at +1 and +0.12 eV at 0. In that cell they and the perfect crystal were last relaxed with four k-points in place of one, which by itself changed their energies by up to 0.01 eV, except that a state with a trapped or a widely spread carrier kept one, and takes that change from a state without it. The results include those changes, while the structures and the relaxation that follows a capture are the first cell's. Any other charge takes the change of the nearest one that was repeated. Counting from the valence-band top, the first cell alone gave (+2/0) at 1.34 eV.", "The level (+2/0) takes more than one electron at once, but there the charge +1 lies 0.07 eV higher, so near that a negative U isn't shown.", "At a charge of +2, it has 4 Al at 2.69 to 2.75 Å, where Sb had 4 Al at 2.59 Å. At a charge of 0, it has 3 Al at 2.62 to 2.66 Å, where Sb had 4 Al at 2.59 Å (of which 1 Al is now 3.75 Å away), and one Al atom has moved 1.1 Å away from the defect's site.", "These energies put the crystal 20 meV per atom above its competing phases of other formulas, which is within the functional's error, so it is taken as level with them, which narrows the chemical potentials' range or fixes them.", "The following capture's numbers are only for information, and aren't settled, since a carrier has a wide orbital, which so small a cell confines. At a charge of 0 the defect can capture a hole from the valence-band top, which frees 1.29 eV. The atoms then move, by 5.5 amu^½ Å in mass-weighted distance. Any error in HSE06's gap passes into these energies. This capture is at the level (+1/0), 1.29 eV above the valence-band top and 0.36 eV below the conduction-band bottom. That isn't among the levels above, since the state at a charge of +1 misses being stable by 0.07 eV where it comes nearest. In that state, with one unpaired electron and 36% of the atoms' spin on four Al, it has 4 Al at 2.71 to 2.79 Å, where Sb had 4 Al at 2.59 Å.", "Br₂ is taken as no richer than at 1000 K and 1 bar, and all else is at 0 K. With the Fermi level less than 0.14 eV above the valence-band top its energy is below zero, so it would form until it had pushed the Fermi level back.", "The chemical potentials rest on energies at 0 K in r²SCAN, by our DFT code, of the elements, the host and any competing phases, each relaxed within its symmetry and searched for lower magnetic states in small cells. Those phases were picked from lists of known and predicted crystals by earlier calculations and learned potentials' estimates, so one may have been missed. Unmeasured cells that seem to be only the host with a little of the guest weren't counted.", "The potentials depend on a compound that is made of molecules, and is counted as a solid at 0 K. If it's a gas in a real growth, the defect's cost could differ by an eV or more."], "on HSE06": ["Our DFT code then relaxed the perfect cell and three of the defect's structures in HSE06, on the same lattice. The perfect cell's atoms moved by up to 0.01 Å, which gained 0.00 eV, and the defect's structures were given the same moves beforehand. The valence-band top and the gap of 1.66 eV are HSE06's by our DFT code for the crystal's own cell, whose atoms were relaxed likewise, but on a k-mesh and with its symmetry kept. That widened the gap by 0.01 eV.", "At each structure's end our DFT code searched for a lower electronic state, with the net spin free. The atoms were held in that search, so it can miss a state that is lower only once they have moved. For the states that count it found none more than 0.03 eV lower.", "With r²SCAN, VASP also relaxed the states that are stable or nearly so in a larger supercell, of 128 atoms whose images lie 16.2 Å apart, and corrected them likewise. That changed their energies by +0.08 eV at +2, +0.08 eV at +1 and +0.12 eV at 0. In that cell they and the perfect crystal were last relaxed with four k-points in place of one, which by itself changed their energies by up to 0.01 eV, except that a state with a trapped or a widely spread carrier kept one, and takes that change from a state without it. HSE06 wasn't run in that cell, and its energies at those charges are given the same changes. Any other charge takes the change of the nearest one that was repeated.", "As the Fermi level rises through the gap, the defect's charge goes from +2 to 0. (+2/0) lies 1.37 eV above the valence-band top and 0.30 eV below the conduction-band bottom. It takes more than one electron at once, but there the charge +1 lies 0.01 eV higher, so near that a negative U isn't shown. No negative state was found to be stable in the gap.", "Counting from the valence-band top, the study from r²SCAN's energies, in HSE06's gap of 1.65 eV on r²SCAN's structure, has (+2/0) at 1.36 eV.", "At a charge of +2, it has 4 Al at 2.70 to 2.76 Å, where Sb had 4 Al at 2.58 Å. At a charge of 0, it has 3 Al at 2.62 to 2.66 Å, where Sb had 4 Al at 2.58 Å (of which 1 Al is now 3.77 Å away), and one Al atom has moved 1.1 Å away from the defect's site.", "The defect's own relaxation in HSE06 gained 0.01 eV at +2, 0.01 eV at +1 and 0.01 eV at 0.", "The following capture's numbers are only for information, and aren't settled, since one of its two states isn't counted as stable. At a charge of 0 the defect can capture a hole from the valence-band top, which frees 1.36 eV. The atoms then move, by 5.5 amu^½ Å in mass-weighted distance, and give 0.32 eV to phonons, so the emission peaks at 1.04 eV. By the forces that set off that motion, the phonons' mean energy is 36 meV, and so the Huang–Rhys factor is 9.0. That makes the band 0.25 eV wide at half its height in the cold, and 0.33 eV at 300 K. The two states' parabolas cross 0.83 eV up, which is the classical barrier to capture without light. Any error in HSE06's gap passes into these energies. This capture is at the level (+1/0), 1.36 eV above the valence-band top and 0.30 eV below the conduction-band bottom. That isn't among the levels above, since the state at a charge of +1 misses being stable by 0.01 eV where it comes nearest. In that state, with one unpaired electron, it has 4 Al at 2.71 to 2.80 Å, where Sb had 4 Al at 2.58 Å."], "on DD-RSH-CAM": ["Our DFT code then relaxed the perfect cell and three of the defect's structures in DD-RSH-CAM, on the same lattice. The perfect cell's atoms moved by up to 0.01 Å, which gained 0.00 eV, and the defect's structures were given the same moves beforehand. The valence-band top and the gap of 1.78 eV are DD-RSH-CAM's by our DFT code for the crystal's own cell, whose atoms were relaxed likewise, but on a k-mesh and with its symmetry kept. That hardly changed the gap. DD-RSH-CAM's share of exact exchange falls from 100% at short range to 12% at long range, which is the inverse of the crystal's electronic permittivity, and is half way between at 0.4 Å.", "A carrier is widely spread in the hybrid. Such an electron's level is less sure.", "At each structure's end our DFT code searched for a lower electronic state, with the net spin free. The atoms were held in that search, so it can miss a state that is lower only once they have moved. For the states that count it found none more than 0.03 eV lower.", "With r²SCAN, VASP also relaxed the states that are stable or nearly so in a larger supercell, of 128 atoms whose images lie 16.2 Å apart, and corrected them likewise. That changed their energies by +0.08 eV at +2, +0.08 eV at +1 and +0.12 eV at 0. In that cell they and the perfect crystal were last relaxed with four k-points in place of one, which by itself changed their energies by up to 0.01 eV, except that a state with a trapped or a widely spread carrier kept one, and takes that change from a state without it. DD-RSH-CAM wasn't run in that cell, and its energies at those charges are given the same changes. Any other charge takes the change of the nearest one that was repeated.", "As the Fermi level rises through the gap, the defect's charge goes from +2 to +1, then 0. (+2/+1) lies 1.40 eV above the valence-band top and 0.39 eV below the conduction-band bottom. (+1/0) lies 1.44 eV above the valence-band top and 0.35 eV below the conduction-band bottom. No negative state was found to be stable in the gap.", "Counting from the valence-band top, the study from r²SCAN's energies, in HSE06's gap of 1.7 eV, has (+2/0) at 1.36 eV. That puts (+2/0) 0.29 eV below HSE06's conduction-band bottom.", "At a charge of +2, it has 4 Al at 2.69 to 2.75 Å, where Sb had 4 Al at 2.58 Å. At a charge of +1, with one unpaired electron, it has 4 Al at 2.70 to 2.78 Å, where Sb had 4 Al at 2.58 Å. At a charge of 0, it has 3 Al at 2.62 to 2.65 Å, where Sb had 4 Al at 2.58 Å (of which 1 Al is now 3.75 Å away), and one Al atom has moved 1.0 Å away from the defect's site.", "The defect's own relaxation in DD-RSH-CAM gained 0.00 eV at +2, 0.00 eV at +1 and 0.01 eV at 0. At a charge of +1 a carrier has a wide orbital, which in so small a cell gains up to 0.19 eV too much by exchange with itself, so it may be bound that much less.", "The following capture's numbers are only for information, and aren't settled, since a carrier has a wide orbital, which so small a cell confines. At a charge of +1 the defect can capture a hole from the valence-band top, which frees 1.40 eV. The atoms then move, by 0.5 amu^½ Å in mass-weighted distance, and give 0.05 eV to phonons, so the emission peaks at 1.34 eV. They relax too little within the cell for the phonons' energy to be told from noise, but by a classical estimate the band is 0.12 eV wide at half its height at 300 K. As it came, that energy is 43 meV, for a Huang–Rhys factor of 1.2, which is only for information. The two states' parabolas cross 8.4 eV up, which is the classical barrier to capture without light. Any error in DD-RSH-CAM's gap passes into these energies.", "The charge +1 is stable by only 0.02 eV, which is within this method's error, so it may not be stable at all."]}, "run_times": ["HSE06 single point, with a search for lower states, in our DFT code, 2 runs (64 atoms): 121 to 159 s each on 8 vCPUs (AMD EPYC).", "HSE06 relaxation, with a search for lower states, in our DFT code, 4 runs (64 atoms): 130 to 473 s each on 8 vCPUs (AMD EPYC, Intel Xeon).", "HSE06 band edges of the host in our DFT code (16 atoms): 17 s on 16 vCPUs (AMD EPYC).", "HSE06 relaxation of the host's own cell in our DFT code (16 atoms): 30 s on 8 vCPUs (AMD EPYC).", "HSE06 band edges of the host in our DFT code (16 atoms): 30 s on 8 vCPUs (AMD EPYC).", "DD-RSH-CAM single point, with a search for lower states, in our DFT code, 2 runs (64 atoms): 117 to 166 s each on 8 vCPUs (AMD EPYC, Intel Xeon).", "DD-RSH-CAM relaxation, with a search for lower states, in our DFT code, 4 runs (64 atoms): 114 to 451 s each on 8 vCPUs (AMD EPYC, Intel Xeon).", "DD-RSH-CAM band edges of the host in our DFT code (16 atoms): 21 s on 16 vCPUs (AMD EPYC).", "DD-RSH-CAM relaxation of the host's own cell in our DFT code (16 atoms): 45 s on 8 vCPUs (AMD EPYC).", "HSE06 single point of a reference in our DFT code, 2 runs (2 to 4 atoms): 9 to 18 s each on 8 vCPUs (AMD EPYC).", "r²SCAN single point, with a search for lower states, in our DFT code, 3 runs (64 atoms): 60 to 163 s each on 8 vCPUs (Intel Xeon).", "r²SCAN single point of a reference in our DFT code, 2 runs (2 to 4 atoms): 5 s each on 8 vCPUs (AMD EPYC, Intel Xeon)."]}